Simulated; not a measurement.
{"material": "amorphous SiO₂/largely crystalline HfO₂ with an oxide layer of 50% Gd and 50% Sm, at 3.6×10¹⁴ cations/cm²", "family": "thinner and thicker dipole layers between amorphous silica and largely crystalline hafnia", "design": {"dopant": "Sm", "codopant": "Gd", "share": 50, "cations": 4}, "added_cations_1e14_per_cm2": {"Gd": 1.81, "Sm": 1.81}, "method": "Learned potentials made this structure. NEP89 quenched the two films, and PET-MAD relaxed them, and then, with every mass set to 25 u, melted the middle of the stack at 5000 K, held it at 3200 K for 4.5 ps, cooled it to 1400 K in 9 ps and then to 100 K, and relaxed it. r²SCAN in VASP at 420 eV (PAW, Γ point, dipole correction) then relaxed it for up to 12 steps, towards 0.12 eV/Å. Atoms tagged 0 stayed where the potentials put them, and those tagged 2 moved as one body. A threshold shift is the vacuum step of a blank, which is the same stack with a layer of HfO₂, less this stack's. The learned potential is poor for open 4f shells, so it melted Y in place of Gd, and only the DFT relaxation tells the two apart. There Gd is trivalent, with its 4f electrons held in the core, so their levels are left out of the gap. The learned potential is poor for open 4f shells, so it melted Y in place of Sm, and only the DFT relaxation tells the two apart. There Sm is trivalent, with its 4f electrons held in the core, so their levels are left out of the gap. Our DFT code has no PAW file of Eu, Gd or Yb with 4f in the core, so VASP calculated these cells. The undoped ones are our DFT code's. The blank's layer has as many cations as this one. What HSE06 adds to the blank is taken from a blank with eight. No cell was tested for whether bonds still join the silica to the hafnia.", "check_against_measurements": "At this dose the method failed its check. With La, Al and Y, mean shifts from the blank were 0.165 V off, where predicting no shift gives 0.166, though the three came out in the measured order. From the stack with no layer, which wasn't the check's zero, they were 0.05 V off. The measured values were interpolated or scaled from other doses, and the other elements and quantities are unchecked at this one. Measured with Gd alone, in other stacks: about −0.35 V from a cap of unknown dose, though +0.11 V without the gate's silicon overlayer (Caraveo-Frescas et al., Applied Physics Letters, 2012). No measured shift was compared for Sm.", "limits": "There is no silicon channel, gate metal or fixed charge, and the layer was put at the interface by hand. The potentials have no explicit long-range electrostatics. PET-MAD's energies favour large dipoles more than r²SCAN's do, so it probably exaggerates differences between layers. The slab's free faces can set its gap. The melt's height is fixed by an assumed volume for each oxide, which the added thickness mostly repeats.", "note": "This is one small glass. Its step scatters from glass to glass by 0.6 to 1.2 V, depending on the layer, so only the mean of many is a prediction. A state's shares are of its weight inside VASP's PAW spheres, and another division would give other shares.", "caution": "Some of these results are doubtful; see the notes after them.", "zero_of_the_shifts": "The blank only adds HfO₂ to HfO₂, which should shift nothing, yet its vacuum step lies 0.21 ± 0.05 V from that of the stack with no layer, for an unknown cause. So the zero of these shifts is unsure by about that much, and those from the blank were mostly more negative than the measured ones.", "threshold_shift_of_all_cells_V": {"mean": -0.301, "standard_error": 0.076, "cells": 128, "mean_from_the_stack_with_no_layer": -0.088}, "r2SCAN": {"vacuum_step_hafnia_less_silica_eV": -1.201, "slab_gap_eV": 4.379, "highest_filled_state_shares": {"Si": 0.01, "O": 0.97, "Hf": 0.0, "Sm": 0.0, "Gd": 0.02}, "lowest_empty_state_shares": {"Si": 0.0, "O": 0.15, "Hf": 0.85, "Sm": 0.0, "Gd": 0.0}, "threshold_shift_V": -0.12, "largest_force_left_eV_per_angstrom": 0.107, "dopants": {"Gd": {"effective_coordination_number": 6.04, "oxygen_bond_angstrom": 2.334, "share_of_its_oxygens_on_Si": 0.73, "share_of_its_oxygens_on_Hf": 0.55}, "Sm": {"effective_coordination_number": 4.78, "oxygen_bond_angstrom": 2.286, "share_of_its_oxygens_on_Si": 0.5, "share_of_its_oxygens_on_Hf": 0.6}}, "Si_O_Si_bridges": 42, "oxygens_on_one_Si": 12, "O_O_bonds": 0}, "structure_from_the_learned_potentials": {"cell_angstrom": [10.5, 10.5, 28.0], "elements": "Si Si O O O O Si Si O Si Si Si O O Si O O O O O Si Si Si O Si Si O O Si Si O Si O O O O O Si Si O O O O O O O O O O O Si O Si O O O Si O O O Si O O O O O O O O Si Si O O O O O Hf Hf Hf O O O Hf O O O O O Hf O Hf O Hf O O O O Hf O O Hf O Hf Hf Hf O O Hf Hf O Hf O O O O O Hf O O O O O Hf Hf Hf O Hf O Hf O O O O O O Hf O O O O O Hf O Hf O O O O Sm O Gd Gd O Sm", "tags": "1110111010001000001010101001111100010000111001100100101001011110011001011121111112121222212121211222122211121122221211122121211222111122222211211111111111", "positions_angstrom": [[1.336, 10.326, 12.311], [8.094, 1.067, 9.361], [2.031, 5.732, 9.73], [2.651, 1.291, 7.381], [1.521, 8.77, 12.693], [8.073, 0.939, 13.169], [3.05, 8.274, 12.857], [8.625, 1.405, 6.272], [8.84, 6.495, 12.19], [2.862, 2.906, 7.312], [1.826, 6.92, 8.665], [10.411, 3.842, 6.222], [3.28, 6.76, 13.249], [6.499, 3.457, 7.545], [7.624, 4.631, 7.589], [4.256, 3.054, 6.39], [7.015, 5.874, 6.766], [8.949, 10.359, 5.849], [3.613, 8.988, 14.264], [7.37, 8.236, 5.724], [8.731, 10.47, 12.08], [3.783, 0.12, 7.419], [3.107, 4.553, 10.114], [3.461, 9.398, 6.388], [7.686, 7.526, 11.768], [7.291, 8.768, 8.93], [8.755, 1.414, 7.915], [4.921, 4.935, 13.339], [7.862, 4.316, 15.065], [7.875, 3.967, 10.455], [10.269, 0.032, 12.624], [5.511, 5.375, 11.923], [2.096, 7.242, 5.519], [6.136, 8.044, 8.04], [7.091, 1.838, 5.786], [4.499, 5.351, 10.619], [9.135, 4.276, 7.135], [0.604, 6.722, 6.006], [6.324, 7.329, 6.576], [3.176, 3.6, 8.77], [1.907, 0.854, 13.434], [8.052, 9.011, 12.33], [7.54, 2.439, 9.999], [7.843, 4.937, 9.153], [9.776, 2.42, 5.64], [7.534, 7.818, 10.192], [1.718, 8.339, 9.475], [1.421, 3.504, 6.805], [3.222, 7.095, 7.842], [9.294, 4.094, 11.233], [3.409, 7.758, 6.363], [8.639, 8.682, 7.971], [9.588, 5.063, 12.536], [4.869, 7.239, 5.855], [3.679, 8.737, 11.369], [10.0, 7.893, 5.741], [8.78, 8.806, 6.322], [1.921, 0.07, 10.824], [7.026, 10.352, 9.178], [6.759, 4.445, 11.503], [3.06, 1.439, 14.453], [0.9, 4.354, 16.934], [4.492, 1.443, 13.805], [5.224, 0.85, 7.194], [3.758, 9.966, 8.88], [2.41, 2.899, 14.86], [2.658, 3.707, 11.379], [0.204, 5.249, 5.385], [0.657, 6.54, 7.623], [2.82, 9.385, 10.096], [5.748, 2.313, 6.673], [9.002, 0.418, 10.548], [7.107, 2.871, 15.18], [6.1, 2.368, 18.973], [7.859, 2.48, 22.609], [8.604, 7.717, 16.94], [7.423, 5.999, 17.35], [4.715, 4.159, 18.516], [4.729, 7.704, 18.448], [8.884, 2.437, 18.509], [3.416, 4.32, 16.948], [2.609, 5.985, 22.603], [10.109, 7.87, 18.412], [10.3, 2.483, 22.552], [8.327, 0.611, 16.259], [7.861, 5.979, 22.604], [2.602, 9.484, 22.607], [10.254, 7.736, 20.595], [9.005, 7.732, 22.182], [3.559, 7.246, 16.406], [6.418, 9.48, 21.082], [0.97, 2.555, 18.937], [9.006, 0.729, 22.184], [0.917, 5.94, 18.983], [7.532, 4.226, 20.792], [6.546, 9.174, 15.095], [8.897, 9.664, 18.427], [3.752, 0.731, 22.182], [5.005, 0.73, 20.597], [7.534, 0.728, 20.796], [2.116, 2.642, 16.983], [5.005, 7.729, 20.595], [3.753, 7.733, 22.179], [3.755, 4.232, 22.184], [10.185, 0.728, 18.482], [6.053, 7.549, 16.962], [8.646, 4.269, 16.583], [1.169, 5.985, 21.076], [7.345, 9.341, 16.99], [6.124, 9.424, 18.844], [6.419, 5.979, 21.081], [7.533, 7.731, 20.794], [5.005, 4.23, 20.599], [10.256, 0.731, 20.596], [0.856, 9.572, 18.948], [10.302, 5.984, 22.549], [2.197, 5.945, 17.386], [5.944, 0.829, 16.899], [6.229, 4.197, 17.281], [2.283, 7.735, 20.788], [2.284, 0.734, 20.79], [3.644, 9.45, 17.954], [6.418, 2.477, 21.082], [7.308, 2.425, 17.251], [1.166, 9.484, 21.077], [8.959, 5.918, 18.659], [4.751, 0.615, 18.49], [10.297, 9.484, 22.551], [1.169, 2.483, 21.079], [2.608, 2.484, 22.608], [8.816, 4.33, 13.796], [0.744, 9.564, 15.368], [7.041, 5.719, 15.24], [6.145, 6.04, 18.984], [5.044, 9.48, 22.55], [9.006, 4.228, 22.179], [5.05, 2.48, 22.556], [5.051, 5.984, 22.555], [7.854, 9.48, 22.615], [2.284, 4.233, 20.792], [3.619, 6.024, 18.817], [10.059, 4.209, 18.446], [10.255, 4.229, 20.594], [2.472, 9.11, 16.095], [0.458, 1.446, 16.73], [1.123, 7.669, 17.071], [6.223, 6.92, 12.298], [3.601, 2.267, 18.37], [10.067, 0.684, 14.884], [0.596, 5.209, 12.956], [5.295, 7.184, 14.723], [2.625, 4.602, 13.266], [2.987, 0.733, 15.964], [6.377, 0.8, 14.518]]}, "structure_after_r2SCAN": {"cell_angstrom": [10.5, 10.5, 28.0], "elements": "Si Si O O O O Si Si O Si Si Si O O Si O O O O O Si Si Si O Si Si O O Si Si O Si O O O O O Si Si O O O O O O O O O O O Si O Si O O O Si O O O Si O O O O O O O O Si Si O O O O O Hf Hf Hf O O O Hf O O O O O Hf O Hf O Hf O O O O Hf O O Hf O Hf Hf Hf O O Hf Hf O Hf O O O O O Hf O O O O O Hf Hf Hf O Hf O Hf O O O O O O Hf O O O O O Hf O Hf O O O O Sm O Gd Gd O Sm", "tags": "1110111010001000001010101001111100010000111001100100101001011110011001011121111112121222212121211222122211121122221211122121211222111122222211211111111111", "positions_angstrom": [[1.172, 10.292, 12.215], [8.093, 1.075, 9.346], [2.022, 5.736, 9.727], [2.651, 1.291, 7.381], [1.451, 8.751, 12.602], [7.969, 1.059, 12.996], [3.008, 8.385, 12.787], [8.625, 1.405, 6.272], [8.793, 6.594, 12.206], [2.862, 2.906, 7.312], [1.826, 6.92, 8.665], [10.411, 3.842, 6.222], [3.314, 6.892, 13.206], [6.499, 3.457, 7.545], [7.624, 4.631, 7.589], [4.256, 3.054, 6.39], [7.015, 5.874, 6.766], [8.949, 10.359, 5.849], [3.516, 9.212, 14.138], [7.37, 8.236, 5.724], [8.606, 10.479, 12.005], [3.783, 0.12, 7.419], [3.082, 4.547, 10.107], [3.461, 9.398, 6.388], [7.618, 7.562, 11.726], [7.291, 8.768, 8.93], [8.755, 1.414, 7.915], [4.906, 4.986, 13.305], [7.803, 4.477, 14.915], [7.89, 3.986, 10.46], [10.11, -0.13, 12.582], [5.495, 5.383, 11.881], [2.096, 7.242, 5.519], [6.136, 8.044, 8.04], [7.091, 1.838, 5.786], [4.485, 5.331, 10.587], [9.135, 4.276, 7.135], [0.604, 6.722, 6.006], [6.324, 7.329, 6.576], [3.176, 3.6, 8.77], [1.698, 0.91, 13.263], [7.808, 9.088, 12.258], [7.574, 2.448, 10.014], [7.843, 4.937, 9.153], [9.776, 2.42, 5.64], [7.582, 7.781, 10.142], [1.689, 8.343, 9.446], [1.421, 3.504, 6.805], [3.222, 7.095, 7.842], [9.31, 4.187, 11.22], [3.409, 7.758, 6.363], [8.639, 8.682, 7.971], [9.62, 5.196, 12.489], [4.869, 7.239, 5.855], [3.651, 8.848, 11.321], [10.0, 7.893, 5.741], [8.78, 8.806, 6.322], [1.773, 0.063, 10.736], [7.026, 10.352, 9.178], [6.759, 4.446, 11.507], [2.764, 1.596, 14.299], [0.692, 4.568, 16.713], [4.159, 1.844, 13.614], [5.224, 0.85, 7.194], [3.758, 9.966, 8.88], [1.942, 2.966, 14.706], [2.613, 3.723, 11.379], [0.204, 5.249, 5.385], [0.657, 6.54, 7.623], [2.757, 9.424, 10.049], [5.748, 2.313, 6.673], [9.015, 0.393, 10.492], [7.062, 3.019, 14.989], [5.864, 2.584, 18.716], [7.593, 2.7, 22.335], [8.415, 7.913, 16.718], [7.242, 6.202, 17.151], [4.506, 4.386, 18.24], [4.494, 7.896, 18.194], [8.653, 2.671, 18.37], [3.21, 4.53, 16.66], [2.343, 6.205, 22.329], [9.899, 8.061, 18.174], [10.035, 2.703, 22.278], [8.279, 0.84, 16.36], [7.595, 6.199, 22.33], [2.336, 9.704, 22.332], [9.988, 7.956, 20.321], [8.74, 7.952, 21.908], [3.39, 7.462, 16.25], [6.153, 9.7, 20.808], [0.743, 2.82, 18.705], [8.74, 0.949, 21.91], [0.683, 6.166, 18.719], [7.266, 4.447, 20.518], [6.452, 9.402, 14.925], [8.631, 9.757, 18.329], [3.487, 0.951, 21.908], [4.739, 0.95, 20.323], [7.268, 0.948, 20.522], [1.868, 2.861, 16.848], [4.739, 7.949, 20.321], [3.487, 7.953, 21.905], [3.489, 4.452, 21.909], [9.827, 0.895, 18.217], [5.89, 7.754, 16.763], [8.483, 4.437, 16.466], [0.903, 6.205, 20.802], [7.163, 9.544, 16.84], [5.875, 9.654, 18.595], [6.153, 6.199, 20.807], [7.267, 7.951, 20.52], [4.739, 4.45, 20.325], [9.99, 0.951, 20.322], [0.594, 9.792, 18.669], [10.036, 6.204, 22.275], [1.981, 6.151, 17.145], [5.774, 1.039, 16.653], [6.032, 4.408, 17.018], [2.017, 7.955, 20.514], [2.018, 0.954, 20.516], [3.421, 9.66, 17.758], [6.152, 2.697, 20.808], [7.123, 2.625, 17.079], [0.9, 9.705, 20.802], [8.73, 6.127, 18.463], [4.527, 0.836, 18.217], [10.031, 9.705, 22.277], [0.904, 2.703, 20.804], [2.342, 2.704, 22.334], [8.91, 4.43, 13.771], [0.579, 9.839, 15.212], [7.008, 5.896, 15.032], [5.897, 6.232, 18.722], [4.778, 9.7, 22.275], [8.74, 4.448, 21.905], [4.784, 2.7, 22.282], [4.786, 6.204, 22.281], [7.588, 9.7, 22.34], [2.018, 4.453, 20.518], [3.386, 6.214, 18.573], [9.841, 4.416, 18.22], [9.99, 4.449, 20.319], [2.268, 9.305, 15.947], [0.294, 1.632, 16.61], [0.935, 7.868, 16.833], [6.158, 6.944, 12.192], [3.4, 2.5, 18.145], [9.919, 1.053, 14.671], [0.631, 5.432, 12.837], [5.231, 7.373, 14.562], [2.619, 4.674, 13.266], [2.839, 0.903, 15.805], [6.074, 1.014, 14.246]]}, "notes_on_the_results": {"known_limit": "Where our DFT code holds a lanthanide's 4f shell in the core, it uses pslibrary's PAW files with an added f projector. That projector was set by agreement with VASP, so a repeat in VASP isn't wholly independent. "}, "run_times": ["melt and quench of 2 cells with the learned potential PET-MAD, 64 runs (154 atoms): 2,703 to 4,880 s each on 4 vCPUs (AMD EPYC).", "r²SCAN relaxation in VASP, 128 runs (154 atoms): 825 to 3,685 s each on 16 vCPUs (AMD EPYC, Intel Xeon).", "HSE06 single point in VASP, 4 runs (154 atoms): 1,452 to 1,565 s each on 16 vCPUs (AMD EPYC)."]}